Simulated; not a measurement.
{"material": "Mo₃Ga on N-terminated diamond(110)", "family": "contacts to diamond", "design": {"semiconductor": "diamond", "face": "(110)", "contact": "Mo3Ga", "termination": "N"}, "name": "Mo₃Ga on N-terminated diamond(110)", "semiconductor": "diamond", "semiconductor_face": "(110)", "contact": "Mo3Ga", "contact_structure": "relaxed from COD 4003990", "contact_space_group": "Pm-3n", "spin": "none, so any magnetic order is left out", "terminating_element": "N", "segregated_element": null, "method": "Periodic cells of alternating semiconductor and contact, each with two interfaces and its own orientation of the contact, which takes the strain. The learned potential PET-MAD chose each cell's endings and arrangement. Our DFT code then relaxed all but the semiconductor's middle in r²SCAN (PAW, 480 eV). A barrier joins r²SCAN's Fermi level to the bulk's HSE06 band edges through the electrostatic potential in that middle, with spin–orbit coupling in the valence edge. It and the interface energy are means of the cell's two interfaces. The interface energy is against the bulk semiconductor and the strained contact, whose strain energy is the learned potential's, at the chemical potentials given, which are in the middle of any range that is left free, and against the pure element for any added atoms. That with no reservoir has each cell at the potentials that favour it least, of those that the two crystals allow. A relaxation has settled once its forces are under 0.12 eV/Å and the next step promises under 0.03 eV, or once they are under 0.35 eV/Å and two steps have gained under 0.03 eV.", "check_against_measurements": {"summary": "This method failed its comparison with measurements on such contacts. Against published hole barriers of 38 contacts on bare or terminated diamond, it was 0.62 eV off (root mean square), and 0.31 eV too high on average. The difference between two contacts or terminations was 0.66 eV off, which ties with the 0.67 eV of predicting none. Compounds and interface energies are unchecked. That comparison came before terminated faces were made to keep their order, and a rerun of most of those cases was no better. The calculated gap is 5.30 eV, against a measured 5.47 (as quoted by Baumann and Nemanich, Journal of Applied Physics 83, 2072, 1998). So these values are this method's, and aren't known to be a real contact's.", "properties": {}}, "notes": ["with one cell, the barrier is that of the arrangement found, and another search could give a different one", "every interface is clean and at 0 K; the search lets the outer 3 to 4 Å of each crystal mix, which for a reactive metal can take up most or all of the contact, as that may be only 11 Å thick", "the search is short and can miss the lowest arrangement, and the barriers have no image lowering or band bending", "the k-mesh is shifted to leave out the zone's centre, so states at a band's very edge aren't sampled; a negative barrier means that the Fermi level lies in the band, and its size is rough", "VASP supplied the band edges' small steps from the k-mesh to the true extrema, and the spin–orbit shift", "each face has one terminating atom for each of its outer atoms, and the search favoured arrangements that keep that layer on it under the contact"], "electron_barrier_eV": 2.52, "hole_barrier_eV": 2.78, "hse06_band_gap_eV": 5.3, "interface_energy_J_per_m2": 6.22, "interface_energy_with_no_reservoir_J_per_m2": 6.28, "values_are": "means over the cells", "cells_without_a_result": 0, "barrier_standard_error_eV": 0.17, "barrier_standard_error_is": "from the 0.17 eV by which such a contact's cells usually scatter", "chemical_potentials_against_the_elements_eV": {"C": 0.0, "Mo": -0.13, "Ga": -0.38}, "cells": [{"contact_face": "(110)", "contact_strains_percent": [2.0, 2.0], "area_angstrom2": 35.9, "formula": "C120Ga8Mo26N16", "electron_barrier_eV": 2.52, "hole_barrier_eV": 2.78, "interface_energy_J_per_m2": 6.22, "k_mesh": [6, 4, 1], "largest_force_eV_per_angstrom": 0.247, "relaxation_settled": true, "thickest_mixed_layer_angstrom": 0.0, "contact_atoms": 34, "contact_atoms_over_3.6_angstrom_from_the_semiconductors": 26, "structure_from_the_learned_potential": {"lattice_angstrom": [[5.035, 0.0, 0.0], [0.0, 7.121, 0.0], [-0.39, 0.002, 36.462]], "species": ["Mo", "Mo", "Ga", "Ga", "Mo", "Mo", "Mo", "Mo", "N", "N", "N", "N", "N", "N", "N", "N", "C", "C", "C", "C", "C", "C", "C", "C", "C", "C", "C", "C", "C", "C", "C", "C", "C", "C", "C", "C", "C", "C", "C", "C", "C", "C", "C", "C", "C", "C", "C", "C", "C", "C", "C", "C", "C", "C", "C", "C", "C", "C", "C", "C", "C", "C", "C", "C", "C", "C", "C", "C", "C", "C", "C", "C", "C", "C", "C", "C", "C", "C", "C", "C", "C", "C", "C", "C", "C", "C", "C", "C", "C", "C", "C", "C", "C", "C", "C", "C", "C", "C", "C", "C", "C", "C", "C", "C", "C", "C", "C", "C", "C", "C", "C", "C", "C", "C", "C", "C", "C", "C", "C", "C", "C", "C", "C", "C", "C", "C", "C", "C", "C", "C", "C", "C", "C", "C", "C", "C", "N", "N", "N", "N", "N", "N", "N", "N", "Mo", "Mo", "Mo", "Mo", "Ga", "Ga", "Mo", "Mo", "Mo", "Mo", "Mo", "Mo", "Ga", "Ga", "Mo", "Mo", "Mo", "Mo", "Mo", "Mo", "Ga", "Ga", "Mo", "Mo", "Mo", "Mo"], "cartesian_positions_angstrom": [[0.189, 1.084, -13.333], [2.714, 6.338, -13.249], [0.197, 5.492, -12.5], [2.651, 2.014, -12.474], [0.024, 2.892, -11.588], [2.173, 4.34, -11.019], [1.544, 0.195, -10.93], [4.133, 0.276, -10.913], [0.867, 5.1, -9.468], [3.271, 5.173, -9.462], [2.162, 2.881, -9.455], [0.387, 6.384, -9.441], [2.882, 6.483, -9.434], [4.662, 2.744, -9.434], [1.699, 1.639, -9.43], [4.136, 1.562, -9.353], [3.576, 4.463, -8.203], [4.853, 3.544, -8.187], [1.073, 4.442, -8.178], [2.344, 3.548, -8.162], [1.441, 0.916, -8.145], [0.186, 7.116, -8.142], [2.692, 0.017, -8.134], [3.938, 0.885, -8.096], [3.752, 5.342, -6.936], [1.236, 5.333, -6.922], [2.54, 6.225, -6.922], [0.034, 6.218, -6.914], [5.004, 2.672, -6.918], [1.278, 1.788, -6.912], [2.491, 2.667, -6.912], [3.802, 1.783, -6.888], [1.262, 4.446, -5.664], [5.035, 3.564, -5.667], [3.778, 4.452, -5.669], [2.517, 7.117, -5.661], [1.257, 0.886, -5.656], [3.774, 0.887, -5.645], [-0.003, 7.12, -5.659], [2.522, 3.56, -5.663], [1.258, 5.343, -4.407], [0.005, 2.674, -4.407], [3.779, 1.784, -4.399], [1.261, 1.782, -4.403], [2.52, 6.23, -4.405], [0.0, 6.232, -4.407], [3.781, 5.342, -4.409], [2.518, 2.671, -4.404], [0.0, 0.0, -3.147], [3.777, 4.451, -3.147], [0.0, 3.561, -3.147], [3.777, 0.89, -3.147], [2.518, 0.0, -3.147], [1.259, 4.451, -3.147], [2.518, 3.561, -3.147], [1.259, 0.89, -3.147], [1.259, 1.78, -1.888], [0.0, 6.231, -1.888], [1.259, 5.341, -1.888], [0.0, 2.67, -1.888], [3.777, 1.78, -1.888], [2.518, 6.231, -1.888], [3.777, 5.341, -1.888], [2.518, 2.67, -1.888], [2.518, 3.561, -0.629], [1.259, 0.89, -0.629], [2.518, 0.0, -0.629], [1.259, 4.451, -0.629], [0.0, 3.561, -0.629], [3.777, 0.89, -0.629], [0.0, 0.0, -0.629], [3.777, 4.451, -0.629], [3.777, 5.341, 0.629], [2.518, 2.67, 0.629], [3.777, 1.78, 0.629], [2.518, 6.231, 0.629], [1.259, 5.341, 0.629], [0.0, 2.67, 0.629], [1.259, 1.78, 0.629], [0.0, 6.231, 0.629], [0.0, 0.0, 1.888], [3.777, 4.451, 1.888], [0.0, 3.561, 1.888], [3.777, 0.89, 1.888], [2.518, 0.0, 1.888], [1.259, 4.451, 1.888], [2.518, 3.561, 1.888], [1.259, 0.89, 1.888], [1.259, 1.78, 3.147], [0.0, 6.231, 3.147], [1.259, 5.341, 3.147], [0.0, 2.67, 3.147], [3.777, 1.78, 3.147], [2.518, 6.231, 3.147], [3.777, 5.341, 3.147], [2.518, 2.67, 3.147], [5.038, 0.006, 4.402], [2.518, 3.566, 4.404], [2.518, 0.004, 4.403], [-0.001, 3.562, 4.402], [3.778, 0.892, 4.405], [1.258, 4.452, 4.406], [1.26, 0.893, 4.406], [3.777, 4.451, 4.406], [5.04, 6.235, 5.658], [2.52, 2.681, 5.662], [2.515, 6.231, 5.658], [1.257, 5.341, 5.661], [3.777, 1.787, 5.655], [1.264, 1.787, 5.661], [3.779, 5.349, 5.659], [5.038, 2.675, 5.661], [5.035, 7.129, 6.906], [2.518, -0.0, 6.912], [3.774, 0.895, 6.903], [2.517, 3.576, 6.919], [-0.001, 3.568, 6.917], [1.262, 0.894, 6.914], [1.256, 4.457, 6.922], [3.778, 4.459, 6.921], [3.749, 1.794, 8.147], [0.023, 2.68, 8.172], [2.483, 6.233, 8.183], [2.543, 2.68, 8.168], [1.232, 1.798, 8.169], [5.009, 6.229, 8.17], [1.285, 5.341, 8.187], [3.794, 5.35, 8.191], [3.604, 0.894, 9.353], [4.852, 0.021, 9.39], [2.319, 0.006, 9.411], [1.064, 0.928, 9.4], [0.167, 3.558, 9.422], [1.442, 4.437, 9.437], [2.695, 3.539, 9.447], [3.965, 4.466, 9.458], [3.402, 1.562, 10.616], [4.657, 6.483, 10.69], [0.815, 1.642, 10.694], [2.893, 2.745, 10.693], [2.115, 6.386, 10.704], [4.257, 5.177, 10.718], [0.367, 2.886, 10.708], [1.632, 5.104, 10.72], [3.406, 0.279, 12.169], [0.953, 0.19, 12.188], [0.336, 4.357, 12.276], [2.49, 2.891, 12.856], [4.896, 2.017, 13.735], [2.309, 5.494, 13.761], [4.828, 6.34, 14.52], [2.318, 1.084, 14.598], [1.08, 3.749, 15.424], [3.591, 3.723, 15.369], [4.827, 1.01, 16.279], [2.306, 6.398, 16.325], [4.825, 5.49, 17.128], [2.322, 1.966, 17.147], [4.84, 2.832, 17.986], [2.314, 4.598, 17.995], [1.056, 0.154, 18.862], [3.574, 0.157, 18.861], [4.838, 4.599, 19.73], [2.311, 2.831, 19.74], [4.832, 1.967, 20.579], [2.326, 5.491, 20.598], [4.843, 6.4, 21.401], [2.324, 1.007, 21.445], [1.036, 3.748, 22.3], [3.558, 3.725, 22.354]]}, "structure_relaxed_in_r2scan": {"lattice_angstrom": [[5.035, 0.0, 0.0], [0.0, 7.121, 0.0], [-0.405, -0.004, 36.511]], "species": ["Mo", "Mo", "Ga", "Ga", "Mo", "Mo", "Mo", "Mo", "N", "N", "N", "N", "N", "N", "N", "N", "C", "C", "C", "C", "C", "C", "C", "C", "C", "C", "C", "C", "C", "C", "C", "C", "C", "C", "C", "C", "C", "C", "C", "C", "C", "C", "C", "C", "C", "C", "C", "C", "C", "C", "C", "C", "C", "C", "C", "C", "C", "C", "C", "C", "C", "C", "C", "C", "C", "C", "C", "C", "C", "C", "C", "C", "C", "C", "C", "C", "C", "C", "C", "C", "C", "C", "C", "C", "C", "C", "C", "C", "C", "C", "C", "C", "C", "C", "C", "C", "C", "C", "C", "C", "C", "C", "C", "C", "C", "C", "C", "C", "C", "C", "C", "C", "C", "C", "C", "C", "C", "C", "C", "C", "C", "C", "C", "C", "C", "C", "C", "C", "C", "C", "C", "C", "C", "C", "C", "C", "N", "N", "N", "N", "N", "N", "N", "N", "Mo", "Mo", "Mo", "Mo", "Ga", "Ga", "Mo", "Mo", "Mo", "Mo", "Mo", "Mo", "Ga", "Ga", "Mo", "Mo", "Mo", "Mo", "Mo", "Mo", "Ga", "Ga", "Mo", "Mo", "Mo", "Mo"], "cartesian_positions_angstrom": [[0.226, 1.033, -13.353], [2.73, 6.307, -13.255], [0.184, 5.48, -12.533], [2.656, 1.995, -12.5], [0.06, 2.859, -11.649], [2.093, 4.368, -11.068], [1.594, 0.172, -10.965], [4.173, 0.315, -10.94], [0.855, 5.125, -9.455], [3.31, 5.162, -9.448], [2.11, 2.891, -9.454], [0.418, 6.423, -9.436], [2.943, 6.457, -9.428], [4.59, 2.792, -9.444], [1.728, 1.627, -9.423], [4.161, 1.566, -9.355], [3.574, 4.467, -8.192], [4.836, 3.546, -8.193], [1.066, 4.448, -8.182], [2.331, 3.558, -8.168], [1.455, 0.918, -8.147], [0.198, 7.124, -8.143], [2.703, 0.011, -8.132], [3.953, 0.884, -8.104], [3.749, 5.344, -6.93], [1.229, 5.336, -6.924], [2.54, 6.225, -6.918], [0.033, 6.226, -6.917], [5.002, 2.671, -6.921], [1.282, 1.794, -6.914], [2.49, 2.672, -6.92], [3.799, 1.785, -6.897], [1.258, 4.448, -5.666], [5.035, 3.564, -5.665], [3.778, 4.449, -5.67], [2.514, 7.125, -5.658], [1.255, 0.893, -5.662], [3.775, 0.89, -5.652], [-0.001, 7.124, -5.658], [2.518, 3.563, -5.666], [1.259, 5.342, -4.406], [-0.003, 2.669, -4.406], [3.775, 1.779, -4.401], [1.257, 1.782, -4.404], [2.516, 6.232, -4.406], [-0.002, 6.229, -4.406], [3.773, 5.342, -4.409], [2.518, 2.67, -4.406], [0.0, 0.0, -3.147], [3.777, 4.451, -3.147], [0.0, 3.561, -3.147], [3.777, 0.89, -3.147], [2.518, 0.0, -3.147], [1.259, 4.451, -3.147], [2.518, 3.561, -3.147], [1.259, 0.89, -3.147], [1.259, 1.78, -1.888], [0.0, 6.231, -1.888], [1.259, 5.341, -1.888], [0.0, 2.67, -1.888], [3.777, 1.78, -1.888], [2.518, 6.231, -1.888], [3.777, 5.341, -1.888], [2.518, 2.67, -1.888], [2.518, 3.561, -0.629], [1.259, 0.89, -0.629], [2.518, 0.0, -0.629], [1.259, 4.451, -0.629], [0.0, 3.561, -0.629], [3.777, 0.89, -0.629], [0.0, 0.0, -0.629], [3.777, 4.451, -0.629], [3.777, 5.341, 0.629], [2.518, 2.67, 0.629], [3.777, 1.78, 0.629], [2.518, 6.231, 0.629], [1.259, 5.341, 0.629], [0.0, 2.67, 0.629], [1.259, 1.78, 0.629], [0.0, 6.231, 0.629], [0.0, 0.0, 1.888], [3.777, 4.451, 1.888], [0.0, 3.561, 1.888], [3.777, 0.89, 1.888], [2.518, 0.0, 1.888], [1.259, 4.451, 1.888], [2.518, 3.561, 1.888], [1.259, 0.89, 1.888], [1.259, 1.78, 3.147], [0.0, 6.231, 3.147], [1.259, 5.341, 3.147], [0.0, 2.67, 3.147], [3.777, 1.78, 3.147], [2.518, 6.231, 3.147], [3.777, 5.341, 3.147], [2.518, 2.67, 3.147], [5.034, 0.001, 4.404], [2.515, 3.564, 4.403], [2.515, 0.004, 4.403], [-0.001, 3.561, 4.406], [3.776, 0.89, 4.402], [1.256, 4.45, 4.404], [1.256, 0.891, 4.405], [3.775, 4.45, 4.407], [5.032, 6.233, 5.664], [2.518, 2.669, 5.658], [2.515, 6.229, 5.659], [1.254, 5.342, 5.66], [3.776, 1.779, 5.656], [1.258, 1.784, 5.661], [3.775, 5.342, 5.666], [5.032, 2.669, 5.662], [5.036, 7.123, 6.918], [2.515, 0.001, 6.914], [3.775, 0.889, 6.907], [2.517, 3.563, 6.921], [-0.0, 3.562, 6.922], [1.258, 0.893, 6.916], [1.257, 4.452, 6.922], [3.776, 4.45, 6.927], [3.75, 1.781, 8.154], [0.024, 2.669, 8.175], [2.482, 6.23, 8.178], [2.549, 2.671, 8.179], [1.233, 1.791, 8.171], [5.008, 6.221, 8.175], [1.288, 5.335, 8.185], [3.797, 5.342, 8.189], [3.592, 0.881, 9.362], [4.845, 0.008, 9.392], [2.311, -0.001, 9.409], [1.058, 0.92, 9.409], [0.188, 3.555, 9.426], [1.453, 4.449, 9.446], [2.716, 3.539, 9.457], [3.977, 4.463, 9.45], [3.39, 1.558, 10.618], [4.61, 6.455, 10.691], [0.784, 1.622, 10.689], [2.961, 2.784, 10.708], [2.096, 6.418, 10.702], [4.247, 5.157, 10.706], [0.405, 2.887, 10.714], [1.662, 5.12, 10.723], [3.378, 0.309, 12.205], [0.921, 0.166, 12.23], [0.422, 4.361, 12.332], [2.456, 2.854, 12.912], [4.896, 1.99, 13.764], [2.331, 5.476, 13.798], [4.82, 6.302, 14.52], [2.29, 1.029, 14.617], [1.086, 3.693, 15.435], [3.588, 3.67, 15.407], [4.822, 0.955, 16.301], [2.311, 6.349, 16.352], [4.828, 5.441, 17.161], [2.314, 1.907, 17.184], [4.83, 2.785, 17.998], [2.314, 4.545, 18.019], [1.055, 0.098, 18.888], [3.573, 0.101, 18.888], [4.832, 4.545, 19.757], [2.316, 2.785, 19.778], [4.832, 1.907, 20.592], [2.318, 5.442, 20.615], [4.835, 6.348, 21.424], [2.324, 0.955, 21.475], [1.024, 3.694, 22.341], [3.558, 3.671, 22.368]]}}], "notes_on_the_results": {"notes": ["the search could add or remove atoms at the chemical potentials given, as if from a reservoir, and the interface energy includes what that gained; had the two crystals been their only source, with pure elements left over, the same cells would give 6.28 J/m², or less if those elements reacted in turn"]}, "run_times": ["structure search with the learned potential PET-MAD (170 atoms): 1,548 s on 16 vCPUs (AMD EPYC).", "r²SCAN relaxation in our DFT code (170 atoms): 391 s on 16 vCPUs (Intel Xeon).", "r²SCAN single point in our DFT code (170 atoms): 512 s on 16 vCPUs (AMD EPYC)."]}